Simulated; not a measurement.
{"formula": "K2NaLaF6", "space_group": "P2_1/c", "property": "orbital make-up of the electronic states", "method": {"name": "r²SCAN, with Löwdin's projections of the states", "program": "our DFT code", "known_error": "In our tests on 61 crystals, our DFT code and VASP agreed within 0.05 eV on a centre and 1 point on a share nine times in ten, but another choice of orbitals often changes a share by 10 to 60% of itself, and typically moves a centre by 0.1 eV, or by 0.3 for an early metal's d and 0.7 for a metal's p."}, "notes": ["Our DFT code projects the states on free atoms' orbitals, made orthogonal by Löwdin's method, and our own script averages over energy, so counts and shares are approximate.", "A shell's centre is the mean energy of the middle 80% of its filled states, over all its element's atoms, and its marks are the means around their 10% and 90% points. Its count includes its share of the bonds, so a formally empty shell has one too.", "What a shell has below the lowest energy that is counted, as in the 2s bands of N, O and F, is left out, so its count can be short.", "Energies are from the valence-band top, and states are counted down to −12 eV, or −17 for K 3p. A shell may have gaps between its marks, so its centre is a mean and needn't be a level. Weight in a distant band can pull a mark far out, and the centre too.", "The shares of the highest filled and the lowest empty state are means over any states that are degenerate with them. Those within 0.3 eV can differ, since a flatter band nearby can outweigh that state.", "The rest of the states lies in shells that aren't named, such as most elements' outer s, or in no orbital, as between the atoms. At the lowest empty state it is so large that the named shells are a poor description. Most metals' empty p shells aren't projected on, so their neighbours' counts and shares take in part of that weight.", "The d shell of La is wide enough to take in part of the neighbours' states, so its weight in the filled states can be too high.", "The f shell of La is empty in the free atom, so its count is mixed in from other states, and its weight in the filled states depends much on the projection.", "r²SCAN puts the empty f levels of La too low, so their share of the lowest empty states can be too high.", "The remaining notes are on the crystal's structure and ground state.", "The gap of a halide in r²SCAN is typically 25 to 35% too narrow, by our tests."], "structure": {"cell": {"a": 6.224, "b": 6.39, "c": 10.675, "beta": 124.02}, "sites": [["K", "4e", 0.2257, 0.0527, 0.746], ["Na", "2a", 0, 0, 0], ["La", "2d", 0.5, 0, 0.5], ["F", "4e", 0.1498, 0.2055, 0.4462], ["F", "4e", 0.234, 0.7096, 0.4398], ["F", "4e", 0.3561, 0.0437, 0.2485]], "relaxed_in": "r²SCAN", "starting_structure": "a calculated one from the Alexandria database"}, "values": {"filled_shells": {"K 3p": {"electrons_per_atom": 6.0, "centre_eV": -9.53, "lower_mark_eV": -9.6, "upper_mark_eV": -9.5}, "La 5d": {"electrons_per_atom": 1.0, "centre_eV": -1.27, "lower_mark_eV": -2.0, "upper_mark_eV": -0.8}, "La 4f": {"electrons_per_atom": 0.2, "centre_eV": -0.5, "lower_mark_eV": -1.0, "upper_mark_eV": -0.1}, "F 2p": {"electrons_per_atom": 5.7, "centre_eV": -0.68, "lower_mark_eV": -1.4, "upper_mark_eV": -0.2}}, "shares_within_0.3_eV_of_the_valence_band_top_percent": {"F 2p": 94, "La 4f": 1, "the rest": 5}, "shares_within_0.3_eV_of_the_conduction_band_bottom_percent": {"La 4f": 94, "the rest": 6}, "shares_of_the_highest_filled_state_percent": {"F 2p": 93, "La 4f": 1, "the rest": 6}, "shares_of_the_lowest_empty_state_percent": {"La 5d": 1, "the rest": 98}}, "ground_state": {"method": "r²SCAN", "program": "our DFT code", "energy_above_hull_meV_per_atom": 76, "magnetic_order": "none"}, "notes_on_the_results": {"notes": ["The highest energy at which K 3p holds most of the states is −9.40 eV, and the next band begins 7.60 eV above that."]}, "run_times": {"this_property": ["Our DFT code, r²SCAN single point with density of states (20 atoms, 48 k-points, 567-point k-mesh for the density of states): 82 s on 16 vCPUs (Intel Xeon)."]}}